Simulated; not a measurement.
{"formula": "In2SnI2Br2", "space_group": "C2/m", "property": "refractive index and optical absorption", "method": {"name": "r²SCAN+rVV10 by independent particles, moved to HSE06's gap, without excitons, local fields, phonons or spin–orbit coupling", "program": "dft", "known_error": "In our tests on 54 crystals with direct gaps over 1.2 eV, it missed the refractive index measured below the gap by 3% on average, while Abbe numbers were about a quarter too high, and absorption near the edge was often only half the measured."}, "notes": ["If p, d or f levels of I form a band edge, spin–orbit coupling mixes them, which can brighten a weak or forbidden transition, though not one that parity forbids, and can shrink the spread between polarisations.", "The onsets share the error of HSE06's gap. In our tests on 31 oxides and halides of Zn, Cd, Ga, In, Ge, Sn or Sb, HSE06's gap was nearly always narrower than the measured one, by 0.55 eV on average.", "Coordinates of k are in the reciprocal axes of the conventional cell.", "The remaining notes are on the crystal's structure and ground state.", "The gap of a halide in r²SCAN+rVV10 is typically 25 to 35% too narrow, by our tests."], "caution": "Some of these results are doubtful; see the notes after them.", "structure": {"cell": {"a": 15.899, "b": 4.407, "c": 7.87, "beta": 112.32}, "sites": [["In", "4i", 0.1297, 0, 0.5708], ["Sn", "2a", 0, 0, 0], ["I", "4i", 0.2114, 0, 0.2272], ["Br", "4i", 0.4825, 0, 0.2396]], "relaxed_in": "r²SCAN+rVV10", "starting_structure": "a calculated one from the Alexandria database"}, "values": {"refractive_index_at_long_wavelengths": 2.64, "electronic_permittivity": 6.96, "refractive_index_at_589_nm": 3.04, "refractive_index_at_589_nm_by_polarisation": {"at 10° from c": 2.67, "along b": 3.04, "nearly perpendicular to the bc plane": 3.38}, "birefringence_at_long_wavelengths": 0.341, "birefringence_at_589_nm": 0.711, "abbe_number": null, "onset_of_direct_absorption_at_1_per_μm_eV": 1.76, "onset_above_band_gap_eV": 0.07, "onset_of_direct_absorption_at_10_per_μm_eV": 2.75, "direct_absorption_at_589_nm_per_μm": 3.9, "efficiency_of_an_ideal_solar_cell_0.5_μm_thick_by_direct_absorption_percent": 26.1}, "ground_state": {"method": "r²SCAN+rVV10", "program": "dft", "energy_above_hull_meV_per_atom": 48, "magnetic_order": "none"}, "notes_on_the_results": {"notes": ["Every transition is moved up by 0.30 eV, which makes the least direct gap 1.75 eV, as in HSE06. The band gap in HSE06 is 1.69 eV, and without phonons nothing is absorbed between the two.", "The transition across r²SCAN+rVV10's least direct gap, at a point near k = (0.24, 0.01, 0.19), is weak: its Kane energy 2|p|²/m is 0.86 eV, as a mean over polarisations. The first transition at that point whose mean Kane energy is 1 eV or more lies 1.25 eV higher.", "Some polarisation reaches 1 per μm at 1.75 eV, and at 2.12 eV all of them do, a spread of 0.37 eV. The first polarisation lies at 27° from a and the last along b, 90° apart.", "Up to 9 eV, the mean ε₂, smoothed by 0.1 eV, has peaks of 7.8 at 3.1 eV and 9.8 at 4.8 eV.", "Light of 589 nm lies above the direct gap, so the index there is the real part of a complex one, which we haven't tested and which can change fast with the wavelength. The mean index rises by 0.1718 from 656 to 486 nm, for an Abbe number of 11.9, which doesn't count, since the crystal absorbs at or near those wavelengths.", "Sunlight (AM1.5G) offers 22.7 mA/cm² above the band gap of 1.69 eV, of which a film 500 nm thick on a mirror, with no reflection at its front, absorbs 20.4 by direct transitions. With only the radiative loss of a perfect absorber with that gap, a film's efficiency would be 26.1%.", "Spin–orbit coupling, which is left out, narrows the least direct gap by 0.08 eV, and may move the onsets by as much."]}, "run_times": {"this_property": ["HSE06 single point with band energies (7 atoms, 72 k-points, bands at 6 k-points): 29 s on 16 vCPUs (AMD EPYC).", "r²SCAN+rVV10 single point with independent-particle optics (7 atoms, 80 k-points, 40-point k-mesh for the optics, 88 bands, k·p interpolation between the k-points): 67 s on 4 vCPUs (Intel Xeon).", "r²SCAN+rVV10 single point with independent-particle optics (7 atoms, 80 k-points, 1 k-point for the optics, 13 empty bands): 44 s on 4 vCPUs (Intel Xeon).", "Together these used 15 vCPU-minutes."]}}